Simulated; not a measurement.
{"formula": "CaTe", "space_group": "Fm-3m", "property": "surface energy and band edges", "of": {"face": "(1 0 0)", "termination": "CaTe, with CaTe at 3.17 Å beneath it as cut"}, "method": {"name": "r²SCAN+rVV10 on a slab, with HSE06 for the band edges that are marked so", "program": "dft", "known_error": "In our tests on ten faces, ionisation energies were on average 0.4 eV off in HSE06 and 0.8 in r²SCAN, and up to 1.1 and 1.7 too low (MgO), and seven faces' affinities 0.3 and 0.4 eV off on average, and up to 0.9 and 1.2; the surface energy is untested."}, "notes": ["The cut breaks 9.9 Ca–Te (3.17 Å) bonds per nm², for the two new faces together.", "The slab is bare and stoichiometric. A learned potential (PET-OMat) chose its cut and starting positions, from which r²SCAN+rVV10 relaxed it, with its middle held. A reconstruction may have been missed.", "The remaining notes are on the crystal's structure and ground state.", "The gap in r²SCAN+rVV10 is typically 20 to 30% too narrow, by our tests.", "With spin–orbit coupling a gap in r²SCAN+rVV10 is usually too narrow, so it needn't be nearer the real one than the gap without."], "caution": "The crystal's structure or ground state is in some doubt; see the notes after the results.", "structure": {"cell": {"a": 6.347}, "sites": [["Ca", "4a", 0, 0, 0], ["Te", "4b", 0.5, 0.5, 0.5]], "relaxed_in": "r²SCAN+rVV10", "starting_structure": "a measured one from the Crystallography Open Database", "slab": {"atoms": 14, "thickness_A": 22.2, "surface_cell": {"a": 4.49, "b": 4.49, "gamma": 90.0}}}, "values": {"surface_energy_J_per_m2": 0.46, "ionisation_energy_eV": 4.83, "electron_affinity_eV": 2.95, "ionisation_energy_hse06_eV": 5.01, "electron_affinity_hse06_eV": 2.72, "gap_at_face_eV": 1.88, "tensile_surface_stress_averaged_over_directions_N_per_m": 0.8, "outer_atoms_move_out_from_slab_middle_A": {"Ca": -0.11, "Te": 0.08}}, "measured": ["Measured on CaTe (Fm-3m): electron affinity 3.53 eV (temperature dependence of conductivity and thermionic emission)."], "ground_state": {"method": "r²SCAN+rVV10", "program": "dft", "energy_above_hull_meV_per_atom": 0, "magnetic_order": "none"}, "notes_on_the_results": {"notes": ["The values leave out spin–orbit coupling, which takes the crystal's gap from 1.88 to 1.60 eV, and can move both band edges.", "The remaining notes are on the crystal's structure and ground state.", "Learned potentials relaxed some other structures of this formula and put them higher, and DFT didn't calculate them, so one may still be lower."]}, "run_times": {"this_property": ["The learned potential PET-OMat, first guess at the structure, which DFT may not use (2 atoms): 15 s on 4 vCPUs (AMD EPYC).", "The learned potential PET-OMat, screening and relaxations of candidate slabs, 3 runs (at most 128 atoms): from 20 s (1 face) to 44 s (8 faces) on 16 vCPUs, summing to 89 s.", "r²SCAN+rVV10 relaxation in a fixed cell (10 atoms, 16 k-points, cell with vacuum, 4 steps): 21 s on 4 vCPUs (Intel Xeon Platinum 8124M).", "r²SCAN+rVV10 single point, 2 runs: 3 s (2 atoms, 200 k-points) and 13 s (10 atoms, 25 k-points, cell with vacuum) on 4 vCPUs.", "r²SCAN+rVV10 relaxation in a fixed cell (14 atoms, 16 k-points, cell with vacuum, 3 steps): 19 s on 4 vCPUs (Intel Xeon).", "r²SCAN+rVV10 relaxation in a fixed cell, 8 runs (cell with vacuum): from 5 s (14 atoms, 12 k-points, 4 steps) to 57 s (60 atoms, 6 k-points, 5 steps) on 16 vCPUs (AMD EPYC), summing to 3.1 min.", "r²SCAN+rVV10 single point, 11 runs: from 8 s (2 atoms, 220 k-points) to 85 s (20 atoms, 20 k-points, cell with vacuum) on 4 vCPUs (Intel Xeon), summing to 4.8 min.", "r²SCAN+rVV10 single point, 7 runs (cell with vacuum): from 12 s (22 atoms, 16 k-points) to 2.1 min (60 atoms, 8 k-points) on 16 vCPUs, summing to 4.1 min.", "r²SCAN+rVV10 single point with band energies, 5 runs (cell with vacuum): from 8 s (14 atoms, 25 k-points, bands at 23 k-points) to 4.0 min (60 atoms, 8 k-points, bands at 14 k-points) on 16 vCPUs, summing to 5.7 min.", "r²SCAN+rVV10 single point with band energies (2 atoms, 5×5×5 k-mesh, bands at 1 k-point): 4 s on 4 vCPUs (Intel Xeon).", "HSE06 single point with band energies (2 atoms, 5×5×5 k-mesh, bands at 1 k-point): 12 s on 16 vCPUs (Intel Xeon).", "HSE06 single point, 5 runs (cell with vacuum): from 5 s (10 atoms, 9 k-points) to 49 s (22 atoms, 4 k-points) on 16 vCPUs, summing to 2.8 min.", "Together these used 5.0 vCPU-hours.", "These runs were for 5 cuts of its faces together."]}}